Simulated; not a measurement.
{"formula": "TaC", "space_group": "Fm-3m", "property": "the elastic constants, and the bulk, shear and Young's moduli", "method": {"name": "small strains, starting from the crystal as relaxed in optB86b-vdW", "program": "VASP 6.6.1", "run_in": "optB86b-vdW", "as_run": ["VASP strained the relaxed crystal, in optB86b-vdW."], "in_general": "The cell is strained slightly along each independent direction, its atoms are relaxed, and the elastic constants are read from the stresses, in the ground state's own method and magnetic order. The moduli are Hill's means for a dense polycrystal at 0 K. They say how a perfect crystal gives at first, and nothing of when it yields or breaks. Our DFT code, VASP or ABINIT gives the forces and stresses, and our own scripts fit the constants to them. Outside our DFT code they also relax the atoms, and they correct VASP's stress for its cutoff."}, "notes": ["VASP strained the relaxed crystal, in optB86b-vdW."], "values": {"bulk_modulus_in_GPa": 336, "shear_modulus_in_GPa": 224, "Young's_modulus_in_GPa": 550}, "structure": {"cell": {"a": 4.462}, "sites": [["Ta", "4a", 0, 0, 0], ["C", "4b", 0.5, 0.5, 0.5]], "relaxed_in": "optB86b-vdW", "starting_structure": "a measured one from the Crystallography Open Database"}, "notes_on_the_results": {"notes": ["Elastic constants in GPa (atoms relaxed under strains of about 2%): C₁₁ = 756, C₁₂ = 125, C₄₄ = 178.", "A polycrystal, by Hill's mean: bulk modulus 336 GPa, shear modulus 224 GPa, Young's modulus 550 GPa, Poisson's ratio 0.23."]}, "run_times": {"this_calculation": ["The learned potential PET-OMat, finite-difference Hessian to precondition DFT's relaxation, 2 runs (2 atoms): 1 s each on 4 vCPUs (AMD EPYC).", "VASP, optB86b-vdW relaxation in a fixed cell for the elastic constants, 2 runs (2 atoms, 26×26×26 k-mesh, 1 step): 1.9 to 2.2 min each on 16 vCPUs (AMD EPYC).", "Together these used 66 vCPU-minutes."]}}